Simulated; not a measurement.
{"formula": "YBi2O4Se", "space_group": "P4/mmm", "property": "electric field gradients and quadrupole couplings", "method": {"name": "r²SCAN", "program": "dft", "known_error": "In our tests on 74 crystals, none a known magnet or with a U, 83 quadrupole couplings lay typically 10% from the measured ones, but small ones can be far off, and in four salts with nearly degenerate d orbitals Fe's Mössbauer splittings were mostly 1.6 to 3 times too large."}, "notes": ["The gradients are for atoms at rest. Vzz is the tensor's principal value of largest size. A coupling is the size of eQVzz/h, for the isotope's tabulated quadrupole moment Q (Stone, IAEA, INDC(NDS)-0833, 2021, and for Bi arXiv:2503.19488). The gradients are calculated with harder PAW data than usual, which can change the gradients at elements other than Bi by about a tenth.", "Spin–orbit coupling is left out, which can move the gradients at and beside Bi. In our tests it moved some heavy elements' by next to nothing, and Bi's in Bi₂Se₃ by over half.", "The gradients are those of the magnetic state, whose order, uneven filling of the orbitals or slight distortion can give a site a gradient or an asymmetry that the structure's symmetry forbids. Where it makes a site's atoms differ, the largest is given. An NQR line leaves out the hyperfine field of that order, which would split it.", "The remaining notes are on the crystal's structure and ground state.", "Without a U, r²SCAN can turn an insulating oxide or halide with moments into a metal.", "r²SCAN can give a metal moments that are too large, or that the real one lacks, and can choose the wrong order."], "caution": "Some of these results are doubtful; see the notes after them.", "structure": {"cell": {"a": 3.843, "c": 9.245}, "sites": [["Y", "1a", 0, 0, 0], ["Bi", "2h", 0.5, 0.5, 0.2715], ["O", "4i", 0, 0.5, 0.1493], ["Se", "1b", 0, 0, 0.5]], "relaxed_in": "r²SCAN", "starting_structure": "a calculated one from the Alexandria database"}, "values": {"sites": {"Y": {"Vzz_1e21_V_per_m2": -2.5, "asymmetry": 0.0}, "Bi": {"Vzz_1e21_V_per_m2": -22.3, "asymmetry": 0.0, "Vzz_axis": "along c", "isotope": "209Bi", "quadrupole_coupling_size_MHz": 227, "highest_NQR_line_MHz": 37.9}, "O": {"Vzz_1e21_V_per_m2": -6.83, "asymmetry": 0.87, "isotope": "17O", "quadrupole_coupling_size_MHz": 4.23, "highest_NQR_line_MHz": 1.14}, "Se": {"Vzz_1e21_V_per_m2": -27.9, "asymmetry": 0.0}}}, "ground_state": {"method": "r²SCAN", "program": "dft", "energy_above_hull_meV_per_atom": 45, "magnetic_order": "antiferromagnetic", "kind_of_order_is_decided_in_this_method": false}, "notes_on_the_results": {"notes": ["By Löwdin's projections, Bi's p orbital along the axis of Vzz holds 0.69 electrons, and the two across it 0.56 each on average. These counts move charge from anions to cations, so they compare only between sites with like neighbours, and to about 0.03 electron. In our tests an imbalance of under 0.2 electron followed the gradient poorly.", "At Y, O and Se, a coarser mesh of k-points may change the gradient by up to a quarter, or by 0.04 × 10²¹ V/m² where it is small.", "Where the asymmetry is near 1, Vzz's sign and axis say little.", "The remaining notes are on the crystal's structure and ground state.", "The magnetic order is undecided, since the lowest states are too close to rank with confidence."]}, "run_times": {"this_property": ["r²SCAN single point with electric field gradients, 2 runs (16 atoms, spin-polarised, 800 eV cutoff): 47 s (324 k-points) and 88 s (676 k-points) on 16 vCPUs (AMD EPYC).", "r²SCAN single point (16 atoms, 324 k-points, spin-polarised): 39 s on 16 vCPUs (AMD EPYC).", "Together these used 46 vCPU-minutes."]}}